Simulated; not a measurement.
{"title": "A matched pair for the selective deposition of W: WCl₅, with aniline as the inhibitor, on W(110) and on SiO₂", "precursor": "WCl₅ [tungsten pentachloride]", "inhibitor": "aniline", "co-reactant": "H₂ [hydrogen]", "series": ["Selective deposition: each precursor, after aniline, on two surfaces. The first is bare W(110), and the second is amorphous SiO₂ with 4.1 OH per nm²", "Selective deposition: WCl₅ [tungsten pentachloride], after each inhibitor, on two surfaces. The first is bare W(110), and the second is amorphous SiO₂ with 4.1 OH per nm²"], "method": "Plane-wave PAW DFT, on periodic slabs. Learned potentials quenched any glass and proposed the poses and paths, and r²SCAN+rVV10 refined the lowest, so it gives the structures, bond lengths and charges. The other functionals' energies are single points on those structures, with hybrids only where the slab has a gap. A lower pose or path may exist, and only a few sorts of first reaction were searched. On a layer those were up to three sorts at what is left of the surface, and one attack on the inhibitor.", "known_errors": "Such calculations failed our test of whether they predict a measured selectivity. A kinetic rule, which we fixed beforehand, turned their energies into a call of growth on one surface, on the other, or with no selectivity. It was right for 22 of 50 published cases (44%), where always saying “no selectivity” is right for 25. Of the 25 selective cases it got 6 and had 3 backwards, and it called 9 of the other 25 selective. Where all the functionals agreed it was right for 19 of 38. On 24 further cases it got 11, as does that same guess. This tests the slabs, the energies and that rule together, and says nothing of any one energy's accuracy. The simpler comparisons of rates that are given here weren't tested themselves, and neither they nor the methods' agreement should be read as a forecast of whether or where a film grows. Each surface is one small, ideal patch, which is taken to stay as it is. A rate is that of the most reactive site that was found, however scarce, so a face with few such sites can seem as reactive as one with many. Steps, grain boundaries, dirt, later reactions, the precursor's decomposition in the gas and the growth of nuclei are left out, so a ratio of first steps' rates isn't a film's selectivity. This method's transition states missed our check against measurements: r²SCAN+rVV10 put 18 of 19, mostly of small molecules on silicon and metals, lower against the gas than experiments do, and was off by 0.38 eV on average (76% of their mean size, or 3.7 decades in a rate at 250 °C), and rev-vdW-DF2 by 0.30 eV (59%). A second check judged r²SCAN+rVV10's mean errors by pass marks that we fixed beforehand. Its measurements are mostly of small molecules, and its desorptions mostly of weakly bound ones, near 200 K. The 55 free-energy barriers to desorption from metals were 22% off, mostly too high, which passes, but is no better than guessing one value for all (rev-vdW-DF2 was 30% off, mostly too low, and misses). Without Au and Ag r²SCAN+rVV10's error is 32%, which would miss. The 31 on bare oxides and graphite were 18% off, which passes (rev-vdW-DF2 was 29% off, and misses). The 20 prefactors of desorption were 1.5 decades off, mostly too high, which only just passes, but is no better than guessing one value for all. The 16 free-energy barriers to a first reaction on metals were 26% off, mostly too low, which misses (rev-vdW-DF2 was 26% off, mostly too low, and misses). The 14 free-energy barriers to a layer's decomposition on metals were 51% off, mostly too high, which misses, and is no better than guessing one value for all (rev-vdW-DF2 was 50% off, and misses). The worst was four times too high, in a perfect layer that left its fragments no free site, and 3 more layers gave no value. The 10 chances that a precursor reacts at a collision were 4.2 decades off, too high in 8, which misses, and is no better than guessing one value for all (rev-vdW-DF2 was 4.0 decades off, too high in 8, and misses). About half of those references are our estimates from the dose that saturates a face, whereas the calculation is for its best site. The 12 chances that H₂ or CH₄ reacts at a collision with a metal were 1.6 decades off, too high in 12, which passes (rev-vdW-DF2 was 1.0 decades off, too high in 10, and passes). The 43 full layers' densities were 27% off, which misses. On metals the outcome was right for 42 of 43 molecules that react on heating, and 18 of 27 that leave whole, which misses. Another 5 of its slowest cases hadn't ended. No rate was checked for a precursor of Mo, Ru or Hf, on a native oxide, or for any precursor on a layer. The SiO₂ slab isn't in its lowest form. The values here count from the slab as it was prepared, unless they say otherwise.", "definitions": "Energies are electronic ones, in eV, with no zero-point term. A binding energy, a top and a reaction energy count from the surface and the molecule apart, and are negative where they lie lower. A reaction's top is its highest saddle, or what stands in for one, and its products may lie higher still. Its barrier is that top above the whole molecule's bound state, as it's given. No barrier was searched between that state and the gas or a path's start, so the desorption barrier is taken as the binding's size. A reaction's values are those of the site where its path was followed, and its product may lie lower at another. A table of the fastest reaction's rates takes each method's own fastest at each temperature. But on a layer each reaction's way in from the gas was followed too, and gives the top where it's the harder step. A layer's loss counts from the intact layer, with any co-reactant apart. It's that of one of the better-held molecules, so a weaker one may go sooner, and the last ones later. A method that has no value for it is given r²SCAN+rVV10's in the fates. Those and the uptakes are a freshly dosed layer's, before any co-reactant. A star marks what is bound to the surface, and ·H a molecule or ligand that has taken up a hydrogen.", "rates": {"about": "Rates are by transition-state theory, from each named method's energies on r²SCAN+rVV10's structures, with a value for each temperature. The spread is the range of the methods' logarithms. rev-vdW-DF2 and optB88-vdW are close kin, so their agreement shows little. Gases are ideal, with their translation, rigid rotation, symmetry number and spin. Calculated vibrations are r²SCAN+rVV10's harmonic ones, of the whole molecule and of the surface's light atoms that it engages. A small imaginary one counts as real, and any under 50 cm⁻¹ is raised to that. Vibrations from the clean face are r²SCAN+rVV10's harmonic ones for the same sort of state without the inhibitor, so they leave out any entropy that crowding takes. Estimated vibrations come from a rule of ours, which turns a gas's rigid motions into soft vibrations and is fitted to calculated ones, so their prefactors are only typical ones. On 919 calculated states, most of them outside that fit, it misses the free energy's thermal part by 12% on average (about 13-fold in a rate at 280 °C), and by far more with bulky ligands, so it's shifted to match a like calculated state where there is one. Every site is taken to cover 0.2 nm², to match the calculated one, to ignore its neighbours and to trap each molecule that strikes it while it's empty. Desorption follows from that by detailed balance. “At once” marks a constant over kT/h, about 10¹³ s⁻¹, where this theory fails and no spread is given. A reaction's rate is how fast an unreacted site is converted for good, if that were its only reaction. A product can fall back until its by-product leaves, or until a further step uses it up, which is assumed to take a second. Only the time that a site spends unreacted is counted, so a rate can exceed that step's. A reaction with no barrier, whose product lies below the bound molecule, is taken straight from the gas, with no wait as that molecule, so its rate is an upper limit. A layer's group that leaves as a molecule counts as lost only once it's in the gas. An H atom that splits off an arriving molecule on a metal is assumed not to return. The rate includes the wait for a molecule, so it can't exceed the collisions, and methods that all reach that limit may still differ on the barrier. Tunnelling, other conformers and a weakly bound molecule's free gliding are left out, so the spread isn't the whole error. These are single steps on an ideal face, and not rates of growth.", "celsius": [250, 400, 550], "pressures_Pa": {"precursor": 10, "inhibitor": 100, "co-reactant": 100}}, "surfaces": {"W(110)": {"is": "bare W(110)", "work_function_eV": {"r²SCAN+rVV10": 4.99}}, "SiO₂": {"is": "amorphous SiO₂ with 4.1 OH per nm²", "note": "This is one patch of 1.5 nm² of one glass, whose sites differ from each other and from other patches'. It has strained small rings, and hollows about 5 Å deep.", "slab's_band_edges_from_the_vacuum_eV": {"r²SCAN+rVV10": {"highest_filled": -8.15, "lowest_empty": -1.93}, "HSE06-D3(BJ)": {"highest_filled": -9.09, "lowest_empty": -1.75}}}}, "precursor_on_the_clean_surfaces": {"W(110)": {"cell": "1.13 nm², 64 atoms before the gas, 3×3 k-points and 510 eV", "doubts": ["Some of these results are doubtful; see the notes after them."], "whole_molecule": {"held_by": "4 bonds between its W and the face's W and 6 bonds between its Cl and the face's W", "shortest_distances_Å": {"its W to the face's W": 2.71, "its Cl to the face's W": 2.43}, "its_most_stretched_bond": "W–Cl, by 15%", "bader_charge_of_the_bound_molecule_e": -1.65, "binding_energy_eV": {"r²SCAN+rVV10": -6.14, "rev-vdW-DF2": -5.65, "optB88-vdW": -5.49, "spread": "0.65 eV (11%)"}, "vibrations": "calculated", "desorption": {"log10_prefactor_per_second_at_400_C": 18.1, "log10_rate_constant_per_second": {"r²SCAN+rVV10": [-39.7, -26.8, -18.6], "rev-vdW-DF2": [-35.1, -23.2, -15.7], "optB88-vdW": [-33.5, -22.0, -14.7], "spread": [6.2, 4.8, 3.9]}}}, "fastest_reaction_by_r²SCAN+rVV10_at_400_C": {"equation": "WCl₅ → WCl₄* + Cl*", "doubts": ["Some of these results are doubtful; see the notes after them."], "sort": "scission of its W–Cl bond", "bader_charge_of_the_gas's_atoms_at_its_end_e": -1.9, "vibrations": "calculated", "notes_on_the_results": {"doubts": ["No barrier was found on the path to its product, so its rate is an upper limit."]}}, "log10_rate_of_the_fastest_reaction_per_site_per_second": {"r²SCAN+rVV10": [4.1, 4.0, 4.0], "rev-vdW-DF2": [4.1, 4.0, 4.0], "optB88-vdW": [4.1, 4.0, 4.0], "spread": [0.0, 0.0, 0.0]}, "notes_on_the_results": {"doubts": ["The search for poses also met a reacted state (WCl₅ → WCl₃* + Cl* + Cl*) at about -7.0 eV in r²SCAN+rVV10, below the bound molecule and every product on the surface that is given. No path to it is given, so the molecule may be held more firmly than these values and rates suggest."]}}, "SiO₂": {"cell": "1.45 nm², 101 atoms before the gas, 1×1 k-points and 540 eV", "whole_molecule": {"held_by": "1 bond between its W and the face's O and 3 hydrogen bonds between its Cl and the face's H", "shortest_distances_Å": {"its W to the face's O": 2.2, "its Cl to the face's H": 2.15}, "its_most_stretched_bond": "W–Cl, by 5%", "bader_charge_of_the_bound_molecule_e": -0.04, "binding_energy_eV": {"r²SCAN+rVV10": -1.17, "rev-vdW-DF2": -0.98, "optB88-vdW": -1.15, "HSE06-D3(BJ)": -1.2, "spread": "0.22 eV (19%)"}, "vibrations": "calculated", "desorption": {"log10_prefactor_per_second_at_400_C": 17.8, "log10_rate_constant_per_second": {"r²SCAN+rVV10": [7.5, 9.8, 11.3], "rev-vdW-DF2": [9.3, 11.2, 12.4], "optB88-vdW": [7.7, 10.0, 11.4], "HSE06-D3(BJ)": [7.2, 9.6, 11.0], "spread": [2.1, 1.6, 1.4]}}}, "fastest_reaction_by_r²SCAN+rVV10_at_400_C": {"equation": "O–H* + WCl₅ → O–WCl₄* + HCl", "doubts": ["Some of these results are doubtful; see the notes after them."], "sort": "exchange of its Cl with the face's O–H", "lengths_at_its_top_Å": {"O–H, parting": 2.39, "H–Cl, forming": 1.3, "W–O, forming": 1.86}, "barrier_eV": {"r²SCAN+rVV10": 0.62, "rev-vdW-DF2": 0.63, "optB88-vdW": 0.6, "HSE06-D3(BJ)": 0.64, "spread": "0.04 eV (6%)"}, "reaction_energy_with_the_by_product_in_the_gas_eV": {"r²SCAN+rVV10": -0.64, "rev-vdW-DF2": -0.42, "optB88-vdW": -0.58, "HSE06-D3(BJ)": -0.64, "spread": "0.22 eV (34%)"}, "the_same_with_the_product_settled_to_a_lower_form_which_the_rates_do_not_use_eV": {"r²SCAN+rVV10": -0.91, "rev-vdW-DF2": -0.72, "optB88-vdW": -0.87, "HSE06-D3(BJ)": -0.96, "spread": "0.24 eV (26%)"}, "desorption_barrier_of_the_by_product_eV": "The products lie under 0.1 eV higher apart than where the path ended, which may be a strained state.", "vibrations": "calculated", "log10_prefactor_per_second_at_400_C": 13.7, "notes_on_the_results": {"doubts": ["Another proposed path, which might be lower, came to nothing in DFT.", "Its saddle is very loose, or another motion's."]}}, "log10_rate_of_the_fastest_reaction_per_site_per_second": {"r²SCAN+rVV10": [4.0, 3.4, 2.8], "rev-vdW-DF2": [2.7, 2.1, 1.7], "optB88-vdW": [4.0, 3.3, 2.8], "HSE06-D3(BJ)": [4.0, 3.4, 2.9], "spread": [1.3, 1.3, 1.2]}, "other_reactions": [{"equation": "WCl₅ → WCl₄* + Cl*"}]}}, "inhibitor_on_the_clean_surfaces": {"W(110)": {"cell": "1.13 nm², 64 atoms before the gas, 3×3 k-points and 510 eV", "whole_molecule": {"held_by": "10 bonds between its C and the face's W and 1 bond between its N and the face's W", "shortest_distances_Å": {"its C to the face's W": 2.19, "its N to the face's W": 2.28}, "its_most_stretched_bond": "C–C, by 6%", "bader_charge_of_the_bound_molecule_e": -1.12, "binding_energy_eV": {"r²SCAN+rVV10": -3.68, "rev-vdW-DF2": -3.2, "optB88-vdW": -2.91, "spread": "0.77 eV (21%)"}, "vibrations": "calculated", "desorption": {"log10_prefactor_per_second_at_400_C": 19.1, "log10_rate_constant_per_second": {"r²SCAN+rVV10": [-16.1, -8.2, -3.3], "rev-vdW-DF2": [-11.5, -4.6, -0.3], "optB88-vdW": [-8.7, -2.4, 1.5], "spread": [7.4, 5.8, 4.8]}}}, "fastest_reaction_by_r²SCAN+rVV10_at_400_C": {"equation": "aniline → NHPh* + H*, by N–H scission", "doubts": ["Some of these results are doubtful; see the notes after them."], "sort": "scission of its N–H bond", "lengths_at_its_top_Å": {"N–H, parting": 1.38}, "bader_charge_of_the_gas's_atoms_at_its_end_e": -1.82, "barrier_eV": {"r²SCAN+rVV10": 0.92, "rev-vdW-DF2": 0.89, "optB88-vdW": 0.91, "spread": "0.03 eV (3%)"}, "vibrations": "calculated", "log10_prefactor_per_second_at_400_C": 13.6, "notes_on_the_results": {"doubts": ["By r²SCAN+rVV10 at 400 °C its H could return within a second, so its rate holds only if that H is carried off.", "Its reaction energy is that of a lower form of the product, to which no way was calculated."]}}, "log10_rate_of_the_fastest_reaction_per_site_per_second": {"r²SCAN+rVV10": [5.3, 5.3, 5.3], "rev-vdW-DF2": [5.3, 5.3, 5.3], "optB88-vdW": [5.3, 5.3, 5.3], "spread": [0.0, 0.0, 0.0]}, "other_reactions": [{"equation": "aniline → C₆H₆N* + H*, by C–H scission"}]}, "SiO₂": {"cell": "1.45 nm², 101 atoms before the gas, 1×1 k-points and 540 eV", "whole_molecule": {"held_by": "1 hydrogen bond between its N and the face's H", "shortest_distances_Å": {"its N to the face's H": 1.73}, "bader_charge_of_the_bound_molecule_e": 0.11, "binding_energy_eV": {"r²SCAN+rVV10": -1.13, "rev-vdW-DF2": -1.03, "optB88-vdW": -1.3, "HSE06-D3(BJ)": -1.16, "ωB97M-V": -1.17, "spread": "0.27 eV (24%)"}, "vibrations": "calculated", "desorption": {"log10_prefactor_per_second_at_400_C": 17.1, "log10_rate_constant_per_second": {"r²SCAN+rVV10": [7.5, 9.6, 11.0], "rev-vdW-DF2": [8.5, 10.4, 11.6], "optB88-vdW": [5.8, 8.4, 9.9], "HSE06-D3(BJ)": [7.2, 9.4, 10.8], "ωB97M-V": [7.1, 9.4, 10.8], "spread": [2.7, 2.0, 1.7]}}}, "fastest_reaction_by_r²SCAN+rVV10_at_400_C": {"equation": "OH* + aniline → NHPh* + H₂O", "doubts": ["Some of these results are doubtful; see the notes after them."], "sort": "condensation of its N–H with the face's O–H group", "lengths_at_its_top_Å": {"N–H, parting": 1.34, "O–H, parting": 1.34, "Si–N, forming": 1.85, "H–O, forming": 1.18}, "barrier_eV": {"r²SCAN+rVV10": 1.66, "rev-vdW-DF2": 1.54, "optB88-vdW": 1.68, "HSE06-D3(BJ)": 1.67, "ωB97M-V": 1.8, "spread": "0.26 eV (16%)"}, "desorption_barrier_of_the_by_product_eV": {"r²SCAN+rVV10": 0.5, "rev-vdW-DF2": 0.38, "optB88-vdW": 0.46, "HSE06-D3(BJ)": 0.39, "ωB97M-V": 0.47, "spread": "0.12 eV (24%)"}, "vibrations": "calculated", "log10_prefactor_per_second_at_400_C": 11.8, "notes_on_the_results": {"doubts": ["An approximate top stands in for its transition state, so its rate is rough.", "Its top is a saddle that a separate search of ours found, and wasn't converged again here."]}}, "log10_rate_of_the_fastest_reaction_per_site_per_second": {"r²SCAN+rVV10": [-4.9, -3.9, -3.2], "rev-vdW-DF2": [-4.7, -3.7, -3.1], "optB88-vdW": [-3.6, -2.8, -2.3], "HSE06-D3(BJ)": [-4.7, -3.7, -3.1], "ωB97M-V": [-5.9, -4.7, -3.8], "spread": [2.3, 1.9, 1.5]}, "other_reactions": [{"equation": "aniline → NHPh* + H*, by N–H scission, opening one of the face's Si–O bonds", "r²SCAN+rVV10": {"reaction_energy_eV": -0.46}, "notes_on_the_results": {"doubts": ["At 400 °C its product mostly falls back."]}}]}}, "inhibitor_layers": {"W(110)": {"form": "a layer of C₆H₆N from aniline, held by N–W and C–W bonds (aniline → C₆H₆N* + ½ H₂)", "molecules_in_the_cell": 4, "molecules_per_nm2": 2.7, "height_Å": 3.5, "bonds_to_the_face": {"N–W": {"for_each_molecule": 2.0, "mean_Å": 2.21}, "C–W": {"for_each_molecule": 6.0, "mean_Å": 2.4}}, "share_of_the_face_hidden_from_above": 0.9, "widest_opening_from_above_Å": 1.9, "widest_opening_with_one_missing_Å": 4.2, "energy_of_adding_the_first_eV": {"r²SCAN+rVV10": -3.16, "rev-vdW-DF2": -2.84, "optB88-vdW": -2.62, "spread": "0.54 eV (17%)"}, "loss_by_H₂": {"equation": "C₆H₆N* + H₂ → aniline + H*", "doubts": ["Some of these results are doubtful; see the notes after them."], "note": "In r²SCAN+rVV10 its top is crossed far faster than this, and the rate is set by the escape of what leaves.", "reaction_energy_with_the_by_product_in_the_gas_eV": {"rev-vdW-DF2": 1.9, "optB88-vdW": 1.74}, "vibrations": "calculated", "notes_on_the_results": {"doubts": ["Its path passes through a minimum at -1.43 eV in r²SCAN+rVV10, and its rate includes the wait there, with another state's vibrations standing in for that minimum's.", "The layer is crowded, in that its weakest molecule gains 1.6 eV less than a lone one in r²SCAN+rVV10. Any one molecule's loss can relieve that, so a fast loss may only thin the layer."]}}}, "SiO₂": {"form": "a layer of C₆H₆N from aniline, held by N–Si bonds, in place of some of the face's OH (aniline + OH* → C₆H₆N* + H₂O)", "molecules_in_the_cell": 5, "molecules_per_nm2": 3.4, "height_Å": 3.9, "bonds_to_the_face": {"N–Si": {"mean_Å": 1.7}}, "hydrogen_bonds": {"the face's O–H to its N": {"for_each_molecule": 0.2, "mean_Å": 1.78}, "its N–H to the face's O": {"for_each_molecule": 0.2, "mean_Å": 2.17}}, "share_of_the_face_hidden_from_above": 0.81, "widest_opening_from_above_Å": 3.2, "widest_opening_with_one_missing_Å": 4.3, "energy_of_adding_the_first_eV": {"r²SCAN+rVV10": 0.11, "rev-vdW-DF2": 0.12, "optB88-vdW": -0.07, "HSE06-D3(BJ)": -0.05, "ωB97M-V": 0.0, "spread": "0.19 eV (173%)"}, "notes_on_the_results": {"doubts": ["By r²SCAN+rVV10 this form wouldn't be taken up in 100 s at 100 Pa and then stay for a second, between 100 and 300 °C, so the layer may not form.", "At 200 °C, with the inhibitor at 100 Pa and what it gives off at 0.1 Pa, this layer's free energy is about 0.4 eV a cell above that of a layer of 1 molecule, by r²SCAN+rVV10 and a lone molecule's thermal terms. So it would fill only with more of the inhibitor, or less of that gas."]}}}, "precursor_on_a_full_layer": {"SiO₂": "It wasn't calculated, since this layer isn't shown to stay at any of these temperatures, by any of the methods."}, "precursor_on_a_layer_with_one_molecule_missing": {"W(110)": {"cell": "1.48 nm², with 123 atoms in the slab and its layer, 2×2 k-points and a cutoff of 510 eV", "not_searched": ["No further reaction was searched, since in the learned potential the precursor reacts freely with the face itself."], "whole_molecule": {"held_by": "bonding of its W to the face's W, bonding of its Cl to the face's W and hydrogen bonding of its Cl to an inhibitor's H", "shortest_distances_Å": {"its Cl to the face's W": 2.46, "its W to the face's W": 2.64}, "height_of_its_W_above_the_undisturbed_layer's_highest_heavy_atom_Å": 0.0, "bader_charge_of_the_bound_molecule_e": -1.84, "binding_energy_eV": {"r²SCAN+rVV10": -5.02, "rev-vdW-DF2": -4.63, "optB88-vdW": -4.54, "spread": "0.48 eV (10%)"}, "vibrations": "estimated", "desorption": {"log10_prefactor_per_second_at_400_C": 17.6, "log10_rate_constant_per_second": {"r²SCAN+rVV10": [-29.5, -19.0, -12.4], "rev-vdW-DF2": [-25.7, -16.0, -9.9], "optB88-vdW": [-24.9, -15.4, -9.4], "spread": [4.6, 3.6, 3.0]}}}, "fastest_reaction_by_r²SCAN+rVV10_at_400_C": {"equation": "WCl₅ → WCl₄* + Cl*", "doubts": ["Some of these results are doubtful; see the notes after them."], "sort": "scission of its W–Cl bond", "vibrations": "from the clean face and estimated", "notes_on_the_results": {"doubts": ["No barrier was found on the path to its product, so its rate is an upper limit.", "That nothing hinders its way from the gas is the learned potential's finding alone."]}}, "log10_rate_of_the_fastest_reaction_per_site_per_second": {"r²SCAN+rVV10": [4.1, 4.0, 4.0], "rev-vdW-DF2": [4.1, 4.0, 4.0], "optB88-vdW": [4.1, 4.0, 4.0], "spread": [0.0, 0.0, 0.0]}}, "SiO₂": "It wasn't calculated, since this layer isn't shown to stay at any of these temperatures, by any of the methods."}, "run_times": {"about": "Measured hours of all the calculations that this pair draws on, most of which other records share. A card is a GPU.", "programs": ["dft", "dft", "PET-MAD-S 1.6.0", "simple-dftd3 1.7"], "r²SCAN+rVV10": {"core_hours": 1234.97}, "rev-vdW-DF2": {"core_hours": 89.98}, "optB88-vdW": {"core_hours": 132.72}, "HSE06-D3(BJ)": {"core_hours": 27.44, "card_hours": 0.09}, "ωB97M-V": {"core_hours": 6.77, "card_hours": 0.16}, "searches, and other runs": {"core_hours": 366.87, "card_hours": 0.2}}}